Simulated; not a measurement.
{"formula": "Ta6WRu3", "space_group": "P2_1/m", "property": "orbital make-up of the electronic states", "method": {"name": "r²SCAN, with Löwdin's projections of the states", "program": "our DFT code", "known_error": "In our tests on 61 crystals, our DFT code and VASP agreed within 0.05 eV on a centre and 1 point on a share nine times in ten, but another choice of orbitals often changes a share by 10 to 60% of itself, and typically moves a centre by 0.1 eV, or by 0.3 for an early metal's d and 0.7 for a metal's p."}, "notes": ["Our DFT code projects the states on free atoms' orbitals, made orthogonal by Löwdin's method, and our own script averages over energy, so counts and shares are approximate.", "A shell's centre is the mean energy of the middle 80% of its filled states, over all its element's atoms, and its marks are the means around their 10% and 90% points. Its count includes its share of the bonds, so a formally empty shell has one too.", "Energies are from the Fermi level, and states are counted down to −12 eV, or −17 for Ta 5d and W 5d. A shell may have gaps between its marks, so its centre is a mean and needn't be a level. Weight in a distant band can pull a mark far out, and the centre too.", "Densities of states are of both spins, and are converged to about 5%, except beside narrow peaks and in dips. Those at the Fermi level are averaged over about 0.1 eV, so beside a steep edge they take in its tail.", "The rest of the states lies in shells that aren't named, such as most elements' outer s, or in no orbital, as between the atoms. Most metals' empty p shells aren't projected on, so their neighbours' counts and shares take in part of that weight.", "These states are calculated without spin–orbit coupling, which would split Ta 5d and W 5d."], "structure": {"cell": {"a": 7.837, "b": 4.505, "c": 9.594, "beta": 105.67}, "sites": [["Ta", "2e", 0.0486, 0.25, 0.3999], ["Ta", "2e", 0.2515, 0.25, 1.0002], ["Ta", "2e", 0.3478, 0.25, 0.3028], ["Ta", "2e", 0.4478, 0.25, 0.6008], ["Ta", "2e", 0.6502, 0.25, 0.1993], ["Ta", "2e", 0.8511, 0.25, 0.8007], ["W", "2e", 0.5493, 0.25, 0.8986], ["Ru", "2e", 0.1447, 0.25, 0.6987], ["Ru", "2e", 0.7581, 0.25, 0.4974], ["Ru", "2e", 0.9494, 0.25, 0.1008]], "relaxed_in": "r²SCAN", "starting_structure": "a calculated one from the Alexandria database"}, "values": {"filled_shells": {"Ta 5d": {"electrons_per_atom": 3.9, "centre_eV": -2.83, "lower_mark_eV": -5.1, "upper_mark_eV": -0.8}, "W 5d": {"electrons_per_atom": 5.1, "centre_eV": -2.54, "lower_mark_eV": -4.8, "upper_mark_eV": -0.8}, "Ru 4d": {"electrons_per_atom": 7.3, "centre_eV": -3.37, "lower_mark_eV": -5.1, "upper_mark_eV": -1.6}}, "states_at_the_fermi_level_per_eV_per_atom": 0.32, "mean_states_per_eV_per_atom_in_ranges_from_the_fermi_level": {"−1.5 to 0 eV": 0.66, "−0.3 to 0 eV": 0.43, "0 to 0.3 eV": 0.32, "0 to 1.5 eV": 0.95}, "shares_at_the_fermi_level_percent": {"Ta 5d": 50, "Ru 4d": 24, "W 5d": 10, "the rest": 16}, "states_at_the_fermi_level_per_eV_per_atom_of_its_element": {"Ta 5d": 0.27, "W 5d": 0.33, "Ru 4d": 0.25}}, "ground_state": {"method": "r²SCAN", "program": "our DFT code", "energy_above_hull_meV_per_atom": 10, "magnetic_order": "none"}, "notes_on_the_results": {"notes": ["Within 1.5 eV of the Fermi level the density of states, per eV and atom and averaged over about 0.1 eV, is highest (1.25) at +1.10 eV. Within 1.5 eV of the Fermi level it is lowest (0.30) at +0.10 eV."]}, "run_times": {"this_property": ["Our DFT code, r²SCAN single point with density of states (20 atoms, 160 k-points, 945-point k-mesh for the density of states): 2.2 min on 16 vCPUs (Intel Xeon)."]}}